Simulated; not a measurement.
{"film": "amorphous InGaZnO₄", "guest": "Nb", "method": "Plane-wave PAW DFT in our DFT code, at Γ, in fixed periodic cells with one added atom of the guest. Many starts were proposed by a learned potential, and r²SCAN found every structure here, with a cutoff of 330 eV, coarse grids and a held total spin. Energies are single points at those structures, with a free spin and the program's search for lower electronic states, in r²SCAN, r²SCAN+rVV10 and PBEsol at 570 eV, and in HSE06 and DD-PBE0 at 510 eV. (The cutoffs are smooth, and the program's warnings quote their upper ends, 10% higher.) Another method may prefer another site, spin or path than r²SCAN's. DD-PBE0 is PBE0 with 1/ε∞ of exact exchange, here 0.25. A full shell with a wide gap was tested for a magnetic state only in r²SCAN. There is no spin–orbit coupling, and no thermal or zero-point term. A cell's highest filled and lowest empty Kohn–Sham levels are given where they lie at the guest, shifted for its images, which can put them outside the gap.", "cells": "The film is modelled by 6 periodic cells, with no surface, which were chosen from 8 for a low energy and a wide gap. First the learned potential PET-MAD-S 1.6 quenched them from the melt at a median rate of about 60 K/ps, with springs to keep hot anions from pairing. r²SCAN, in an earlier build of our DFT code, then aged each by keeping whichever of over 100 local disturbances lowered it, and r²SCAN+rVV10 relaxed it to zero stress. This record uses 3 of them.", "check_against_measurements": "We found no measured energy of solution or charge level to check these against. Ten ions' bonds in silica, two silicate glasses and As₂Se₃ were a mean of 3.7% from those in X-ray absorption, and mostly too long, which missed our mark of 3%. The measured ions have compensating charges nearby, which these lack, and six are in a glass of another composition.", "known_errors": "Cells scatter by a median 0.14 eV, and in 10 trials another seed's first search moved the stablest energy by a mean of 0.15 eV (each about 6% of a typical one), and at worst by 0.65 eV. In cells four times as large, 9 energies at charge +1 moved by a mean of 0.02 eV (about 1%), 16 at +2 by 0.10 eV (2%), and 10 at higher charges by 0.25 eV (5%), and at worst by 0.53 eV. About a tenth of charged sites have a potential that is centred away from the guest, and can be further off. VASP's r²SCAN, at the same structures, differed from 21 energies of solution by a mean of 0.04 eV (1.5%). A search twice as hard found a site over 0.1 eV lower for 16 of 81 charges, and ended that much higher for 3. Real films have rarer and deeper sites, and other defects, than a few small cells do, and their density may differ.", "film_alone": {"atoms_in_a_cell": {"Ga": 15, "In": 15, "O": 60, "Zn": 15}, "density_g_per_cm3": 6.12, "r²SCAN_permittivity_at_Γ_as_a_median_of_three_cells": {"static": 12.6, "optical": 3.97}, "gap_at_Γ_eV": {"r²SCAN": 1.51, "r²SCAN+rVV10": 1.47, "PBEsol": 0.96, "HSE06": 2.66, "DD-PBE0": 3.38}}, "definitions": "An energy of solution is that of moving one atom from its own crystal (bcc Nb, relaxed in each semilocal method on a dense mesh), or from the vacuum, to the lowest site found in a cell. Any electrons go to or from the middle of that method's gap. A real contact sets another Fermi level, and each eV higher adds the charge × 1 eV, so a negative energy needn't mean that the metal dissolves. A charge is the whole cell's, and needn't be the guest's oxidation state. Its images are corrected by Kumagai and Oba's scheme. Charges from 0 to +5 were tried. A learned potential relaxed over 100 starts in a cell, in its voids and its bonds, and at each charge r²SCAN relaxed the lowest few and some others. In cell 2 r²SCAN also started from low sites found there for Ta and Sb. The guest replaces no atom, so a slow reaction with the film could end lower. A charge has values only if r²SCAN leaves no loose electron, hole or spin in the film in at least half of the cells, though the film's own bonds may take up or give a pair of electrons. A level under 0 or over the gap lies in a band. Two of the film's atoms count as bonded up to 0.33 Å over their covalent radii's sum, unless both are Si, Ge, B or P and they share two or more N, O or C neighbours. A bond is listed as broken or made only if their distance also changes by over 0.5 Å, and a metal's contacts with metals, Si or Ge aren't listed.", "stablest_charge_at_mid-gap": {"r²SCAN": "+5", "r²SCAN+rVV10": "+5", "PBEsol": "+5", "HSE06": "+5", "DD-PBE0": "+5"}, "its_mean_energy_of_solution_eV": {"from_its_crystal": {"r²SCAN": -6.83, "r²SCAN+rVV10": -7.08, "PBEsol": -6.97}, "from_the_free_atom": {"r²SCAN": -13.25, "r²SCAN+rVV10": -13.84, "PBEsol": -14.68, "HSE06": -14.3, "DD-PBE0": -14.45}}, "references'_moments_μB": {"the_free_atom": 5.0}, "methods_agree_on": {"the_sign_from_its_crystal": true, "the_sign_from_the_free_atom": true}, "by_charge": {"+5": {"mean_from_its_crystal_eV": {"r²SCAN": -6.83, "r²SCAN+rVV10": -7.08, "PBEsol": -6.97}, "mean_from_the_free_atom_eV": {"r²SCAN": -13.25, "r²SCAN+rVV10": -13.84, "PBEsol": -14.68, "HSE06": -14.3, "DD-PBE0": -14.45}, "r²SCAN_lowest_sites": {"cell 1": {"from_its_crystal_eV": -6.58, "charge_correction_in_that_eV": 2.92, "film's_bonds_changed": {"broken": {"Ga–O": 2, "In–O": 9, "Zn–O": 4}, "made": {"Ga–O": 2, "In–O": 6, "Zn–O": 3}}, "neighbours_Å": "O 1.83, O 1.88, O 1.92, O 2.11, O 2.18, O 2.30", "guest's_Bader_charge_e": 2.84, "cell's_moment_μB": 0, "atoms_within_3.6_Å_of_the_guest_xyz": "O -1.02 1.41 0.56; O 1.75 0.61 -0.32; O 0.43 -0.91 1.63; O -1.04 -0.06 -1.84; O -1.75 -1.20 0.48; O 0.81 -1.69 -1.34; Ga 2.63 -0.98 -1.11; In -1.79 -2.04 -1.45; Zn 0.55 -0.52 -2.98; Zn -3.00 0.44 0.55; Ga -0.98 -2.16 2.08; O -0.23 2.82 -1.95; In -0.62 3.40 0.06"}, "cell 2": {"from_its_crystal_eV": -7.31, "charge_correction_in_that_eV": 2.78, "film's_bonds_changed": {"broken": {"Ga–O": 11, "In–O": 7, "Zn–O": 9}, "made": {"Ga–O": 10, "In–O": 10, "Zn–O": 9}}, "neighbours_Å": "O 1.86, O 1.93, O 1.97, O 2.08, O 2.16, O 2.26", "guest's_Bader_charge_e": 2.83, "cell's_moment_μB": 0, "atoms_within_3.6_Å_of_the_guest_xyz": "O 1.67 0.79 -0.25; O 0.14 -0.80 1.75; O 0.69 -1.63 -0.85; O -1.67 -0.83 -0.91; O -1.71 0.93 0.94; O -0.84 1.68 -1.25; Ga -3.09 0.36 -0.29; O 1.01 0.31 -3.00; Zn -1.75 0.10 -2.75; Ga -1.90 2.77 -0.11; In -1.03 -2.78 -1.63; Zn 2.41 2.23 0.96; In 2.70 -0.46 -2.06; Zn 1.18 -0.09 3.30; In -0.73 -2.83 2.01"}, "cell 3": {"from_its_crystal_eV": -6.6, "charge_correction_in_that_eV": 2.67, "film's_bonds_changed": {"broken": {"Ga–O": 3, "In–O": 2, "Zn–O": 7}, "made": {"Ga–O": 1, "In–O": 1, "Zn–O": 4}}, "neighbours_Å": "O 1.81, O 1.89, O 2.00, O 2.11, O 2.18, O 2.19", "guest's_Bader_charge_e": 2.88, "cell's_moment_μB": 0, "atoms_within_3.6_Å_of_the_guest_xyz": "O -0.16 -0.90 1.56; O 0.90 -1.28 -1.05; O 0.73 1.41 -1.22; O -1.83 -0.56 -0.89; O -1.31 1.59 0.71; O 1.65 0.91 1.12; Ga 2.34 1.90 -0.38; Zn 0.94 -0.94 -2.97; In -3.19 0.44 0.56; Zn -2.27 -2.40 -0.29; Zn -0.71 3.30 -0.23; Zn 2.10 -2.71 -0.42; Zn -1.30 1.99 2.58; Ga -0.85 -1.11 3.23"}}}}, "charges_with_no_value": {"0": "In r²SCAN an electron lies in the film, away from the guest, in most or all of the cells.", "+1": "In r²SCAN an electron lies in the film, away from the guest, in most or all of the cells.", "+2": "In r²SCAN an electron lies in the film, away from the guest, in most or all of the cells.", "+3": "In r²SCAN an electron lies in the film, away from the guest, in most or all of the cells.", "+4": "In r²SCAN an electron lies in the film, away from the guest, in most or all of the cells."}, "notes_on_the_results": {"doubts": ["The search found the cell lower at mid-gap at charge +4, which has no value."]}, "run_times": ["the guest's starting places, by geometry alone, 3 runs: 5 s each on 4 vCPUs (AMD EPYC 9755).", "relaxations with a learned potential, and not DFT, 36 runs (106 atoms): 3 to 31 s each on one shared H100.", "relaxations at each charge, in r²SCAN at the searches' cutoff, in our DFT code, 3 runs (106 atoms): 78 to 88 s each on one H100.", "relaxations at each charge, in r²SCAN at the searches' cutoff, in our DFT code, 4 runs (106 atoms): 1 to 104 s each on 4 vCPUs (AMD EPYC 9755).", "single points in r²SCAN, then r²SCAN+rVV10, then PBEsol, with the search for lower states, in our DFT code, 6 runs (105 to 106 atoms): 70 to 220 s each on 8 vCPUs (AMD EPYC, AMD EPYC 9755, Intel Xeon).", "single points in HSE06, then DD-PBE0, with the search for lower states, in our DFT code, 3 runs (105 atoms): 19 to 26 s each on one H200.", "relaxations of the film with the guest taken out, in r²SCAN at the searches' cutoff, in our DFT code, 4 runs (105 atoms): 250 to 554 s each on 4 vCPUs (AMD EPYC 9755).", "single points in r²SCAN, with the search for lower states, in our DFT code, 3 runs (105 atoms): 52 to 121 s each on 8 vCPUs (AMD EPYC 9755).", "single points in HSE06, then DD-PBE0, with the search for lower states, in our DFT code, 3 runs (106 atoms): 19 to 33 s each on one H100.", "the free atom in r²SCAN, in our DFT code (1 atoms): 62 s on 8 vCPUs (AMD EPYC).", "the free atom in r²SCAN+rVV10, in our DFT code (1 atoms): 88 s on 8 vCPUs (AMD EPYC).", "the free atom in PBEsol, in our DFT code (1 atoms): 135 s on 8 vCPUs (AMD EPYC).", "the free atom in HSE06, in our DFT code (1 atoms): 79 s on 8 vCPUs (AMD EPYC).", "the free atom in DD-PBE0, in our DFT code (1 atoms): 114 s on 8 vCPUs (AMD EPYC 9755).", "the guest's own crystal, relaxed in r²SCAN, in our DFT code (1 atoms): 11 s on 8 vCPUs (AMD EPYC).", "the guest's own crystal, relaxed in r²SCAN+rVV10, in our DFT code (1 atoms): 13 s on 8 vCPUs (AMD EPYC).", "the guest's own crystal, relaxed in PBEsol, in our DFT code (1 atoms): 10 s on 8 vCPUs (AMD EPYC)."]}